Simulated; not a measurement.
{"formula": "Cu3In3O8", "space_group": "P2_1/c", "property": "orbital make-up of the electronic states", "method": {"name": "r²SCAN, with Löwdin's projections of the states", "program": "our DFT code", "known_error": "In our tests on 61 crystals, our DFT code and VASP agreed within 0.05 eV on a centre and 1 point on a share nine times in ten, but another choice of orbitals often changes a share by 10 to 60% of itself, and typically moves a centre by 0.1 eV, or by 0.3 for an early metal's d and 0.7 for a metal's p."}, "notes": ["Our DFT code projects the states on free atoms' orbitals, made orthogonal by Löwdin's method, and our own script averages over energy, so counts and shares are approximate.", "A shell's centre is the mean energy of the middle 80% of its filled states, over all its element's atoms, and its marks are the means around their 10% and 90% points. Its count includes its share of the bonds, so a formally empty shell has one too.", "What a shell has below the lowest energy that is counted, as in the 2s bands of N, O and F, is left out, so its count can be short.", "Energies are from the valence-band top, and states are counted down to −12 eV, or −17 for In 5s. A shell may have gaps between its marks, so its centre is a mean and needn't be a level. Weight in a distant band can pull a mark far out, and the centre too.", "The shares of the highest filled and the lowest empty state are means over any states that are degenerate with them. Those within 0.3 eV can differ, since a flatter band nearby can outweigh that state.", "The rest of the states lies in shells that aren't named, such as most elements' outer s, or in no orbital, as between the atoms. Most metals' empty p shells aren't projected on, so their neighbours' counts and shares take in part of that weight.", "These states are calculated without spin–orbit coupling, which would split In 5p.", "The remaining notes are on the crystal's structure and ground state.", "r²SCAN can choose the wrong magnetic order, or give one to a crystal that really has none."], "caution": "The crystal's structure or ground state is in some doubt; see the notes after the results.", "values": {"filled_shells": {"Cu 3d": {"electrons_per_atom": 9.1, "centre_eV": -2.79, "lower_mark_eV": -5.4, "upper_mark_eV": -1.1}, "In 5s": {"electrons_per_atom": 0.6, "centre_eV": -5.69, "lower_mark_eV": -6.7, "upper_mark_eV": -2.9}, "In 5p": {"electrons_per_atom": 0.7, "centre_eV": -4.02, "lower_mark_eV": -5.9, "upper_mark_eV": -1.8}, "O 2p": {"electrons_per_atom": 5.0, "centre_eV": -3.48, "lower_mark_eV": -6.1, "upper_mark_eV": -1.1}}, "shares_within_0.3_eV_of_the_valence_band_top_percent": {"O 2p": 56, "Cu 3d": 39, "In 5p": 1, "the rest": 5}, "shares_within_0.3_eV_of_the_conduction_band_bottom_percent": {"O 2p": 48, "Cu 3d": 44, "In 5p": 1, "the rest": 6}, "shares_of_the_highest_filled_state_percent": {"O 2p": 59, "Cu 3d": 37, "In 5p": 1, "the rest": 4}, "shares_of_the_lowest_empty_state_percent": {"Cu 3d": 46, "O 2p": 45, "In 5p": 1, "In 5s": 1, "the rest": 7}}, "structure": {"cell": {"a": 6.11, "b": 10.066, "c": 5.894, "beta": 110.75}, "sites": [["Cu", "2a", 0, 0, 0], ["Cu", "4e", 0.0242, 0.1922, 0.4954], ["In", "2d", 0.5, 0, 0.5], ["In", "4e", 0.4496, 0.6671, 0.477], ["O", "4e", 0.0197, 0.6511, 0.3353], ["O", "4e", 0.2975, 0.6561, 0.0792], ["O", "4e", 0.3227, 0.0128, 0.1031], ["O", "4e", 0.3522, 0.1724, 0.6242]], "relaxed_in": "r²SCAN", "starting_structure": "a calculated one from the Materials Project"}, "ground_state": {"method": "r²SCAN", "program": "our DFT code", "energy_above_hull_meV_per_atom": 32, "magnetic_order": "antiferromagnetic"}, "notes_on_the_results": {"notes": ["The remaining notes are on the crystal's structure and ground state.", "Without a U, the gap in r²SCAN of a compound with moments on an open d shell can be several times too narrow."]}, "run_times": {"this_property": ["Our DFT code, r²SCAN single point with density of states (56 atoms, 45 k-points, 300-point k-mesh for the density of states, spin-polarised): 8.4 min on 16 vCPUs (AMD EPYC)."]}}